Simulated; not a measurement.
{"title": "Dissociative adsorption, on a free monolayer of h-BN: Hf(NMe₂)₄ dissociates at its bond to NMe₂", "sort": "dissociative adsorption", "process": "Steps of this sort occur in chemical vapour and atomic layer deposition. These molecules and this surface are one of many combinations that were calculated for comparison, and need not be a working process.", "equation": "Hf(NMe₂)₄ → Hf(NMe₂)₃* + NMe₂*", "notation": "A star marks what is bound to the surface. NMe₂ is dimethylamido.", "surface": "a free monolayer of h-BN", "molecules": ["Hf(NMe₂)₄, tetrakis(dimethylamido)hafnium (TDMAH)"], "series": [{"series": "on several surfaces: Hf(NMe₂)₄ dissociates at its bond to NMe₂", "what_changes": "the surface", "here": "a free monolayer of h-BN"}, {"series": "on a free monolayer of h-BN: HfL₄ dissociates at its bond to L", "what_changes": "the ligand L", "here": "NMe₂"}], "method": {"slab": "The sheet has the bulk crystal's lattice, and one atom is held so that it can't drift. The cell has r²SCAN+rVV10's own lattice constants. For this record DFT relaxed all but the 1 held atoms of the slab's 50 (B₂₅N₂₅), in a periodic cell of 12.50 by 12.50 Å at 120° (1.35 nm²) that is 20 Å high. Any DFT that went into making the slab beforehand, as for its lattice constants, was done in our DFT code, another plane-wave PAW code.", "dft": "Plane-wave PAW DFT in VASP 6.6.1, with a cutoff of 500 eV, the Γ point alone, Gaussian smearing of 0.01 eV and a dipole correction. Each gas is one molecule in a box, at the same cutoff. The PAW datasets are VASP's B_GW, C_GW_new, H_GW, Hf_sv_GW and N_GW_new, whose projectors are applied in real space on slabs. Structures were converged on r²SCAN+rVV10's own forces, to 0.03 eV/Å unless a doubt says otherwise, by our optimiser, in which a learned potential only chooses the next point. Each energy is then a single point from a fresh start, with its total moment held at a whole number. Where a closed shell on a slab had orbitals that polarise easily, or a narrow gap, a start with opposed moments was tried too, and a triplet if that won, if the gap was narrow or, in r²SCAN+rVV10, if one atom had filled and empty levels close together. A molecule with a small gap was tried at other total moments. Other methods began from r²SCAN+rVV10's moments, and on a slab kept an open shell's total. The lowest state is given, and that search can miss a lower one. The values in HSE06-D3(BJ), rev-vdW-DF2 and RPBE are such single points on r²SCAN+rVV10's structures, and not those methods' own minima or saddles. RPBE has no dispersion term, so can put a state that dispersion binds, as it does a large adsorbed molecule, far too high. Short launches in RPBE start each run, seed its spins, and print the charges of r²SCAN+rVV10's orbitals, which they then hold still. Their energies and forces, of which VASP can warn, aren't used.", "search": "Paths were searched with the potential PET-MAD (PET-MAD-S 1.6, learned from r²SCAN without spin), with D3(BJ) added. From 6 choices of reacting atoms it relaxed 223 poses with the bonds half made, tried to climb from 33 of them to saddles, and drove the bonds from 20 other starts, and found 21 paths, repeats included. The choices were of these sorts: with the molecule's Hf brought to an N atom bonded to three B, and its N to a B atom bonded to three N, across the bond between those; with the molecule's Hf brought to an N atom bonded to three B, and its N to a B atom bonded to three N. A second learned potential made 106 further searches for saddles and relaxed 200 poses of the adsorbed gas. One of the lowest paths was then tried in DFT. A lower path, or another reaction altogether, may exist. Any barrier between the gas and the path's start wasn't searched for in DFT."}, "known_errors": ["This sort of step missed our check against measurements. Against 2 measured activation energies of water's and methanol's sticking on Si(001), with zero-point terms added, r²SCAN+rVV10 was off by 0.45 eV on average (123% of their mean size), and too low in each. On the same structures the error was 0.27 eV (74%) in HSE06-D3(BJ), 0.33 eV (92%) in rev-vdW-DF2, 0.15 eV (40%) in RPBE. An apparent activation energy of sticking is only a rough measure of the saddle's energy from the gas. No precursor was checked. These checks, and any counts of repeated searches, are from calculations in our DFT code, another code. On our DFT code's structures for 81 cases, VASP's barriers and energies differed from that code's by a mean 0.016 eV in r²SCAN+rVV10 (1.4% of their mean size), by 0.009 eV or less in HSE06-D3(BJ) and RPBE (under 1%), and by 0.031 eV in rev-vdW-DF2 (3%). In the 38 quickest of 64 cases that were repeated whole, r²SCAN+rVV10's values differed by a median 0.013 eV (1%). But three of those searches ended with another path or site, and had values up to fourfold, or 1.5 eV, apart.", "In 97 random steps of this kind, searched with one potential, a second search with twice the tries found a path more than 0.1 eV lower, or one with no barrier, in 16, where barriers averaged 0.9 eV. Three slower ones hadn't ended, and neither search can find a mechanism that wasn't among its routes.", "In our DFT code, a finer k-mesh moved barriers and reaction energies by under 0.01 eV on average (under 1%), and by 0.17 eV at most.", "Energies are electronic ones, extrapolated to no smearing, with no zero-point, thermal or entropy terms and no spin–orbit coupling. They hold for this slab and coverage, and the slab's size wasn't varied for this case."], "reacting_bonds": {"site_and_mechanism": "with the molecule's Hf brought to an N atom bonded to three B, and its N to a B atom bonded to three N", "bonds_to_form": ["Hf51–N27", "N62–B8"], "bonds_to_break": ["Hf51–N62"]}, "outcome": "No saddle was found, and the barrier is unknown. The atoms were dragged into the product's bonding, and fell out of it when they were let go.", "values": [{"quantity": "barrier", "definition": "No saddle was found, in r²SCAN+rVV10. The other methods didn't test that.", "eV": null}, {"quantity": "adsorption energy", "definition": "The energy of the adsorbed complex less that of the reactants apart. It's negative where the gas binds, before it reacts. Only places near the reacting sites were searched.", "eV": {"r²SCAN+rVV10": -0.66, "HSE06-D3(BJ)": -0.68, "rev-vdW-DF2": -0.61, "RPBE": 0.92}, "agreement": "The slab's 3 methods with dispersion agree on the sign, and span 0.07 eV, or 11% of r²SCAN+rVV10's value. RPBE, without dispersion, has the opposite sign to r²SCAN+rVV10."}, {"quantity": "reaction energy to the lowest product found", "definition": "The same equation's energy, to the lowest product of a separate search over sites and conformers, which a learned potential proposed and DFT relaxed. No path to that product was calculated. This case's series take this value. Its route or site, before it relaxed: with the molecule's Hf brought to an N atom bonded to three B, and its N to a B atom bonded to three N. In it B22 is bonded to N48, N42, N47 and N53; N27 is bonded to B7, B1, B2 and Hf51; Hf51 is bonded to N80, N62, N71 and N27; N53 is bonded to C52, C54 and B22.", "eV": {"r²SCAN+rVV10": 0.91, "HSE06-D3(BJ)": 0.92, "rev-vdW-DF2": 0.78, "RPBE": 3.08}, "agreement": "The slab's 3 methods with dispersion agree on the sign, and span 0.14 eV, or 15% of r²SCAN+rVV10's value. RPBE, without dispersion, has the same sign as r²SCAN+rVV10."}], "notes": ["HSE06-D3(BJ)'s exact exchange is on VASP's coarser grid (PRECFOCK = Fast). "], "states": {"about": "All of these are r²SCAN+rVV10's, unless a key names another method. An atom's number is its place in the cell, and a bonded neighbour is any atom within about 1.3 times the sum of the covalent radii, which at a saddle can be a mere contact. Energies count from the surface before the step, with any arriving gas far away. Stiff vibrations are the harmonic ones above 1300 cm⁻¹, of the atoms around the reacting bonds alone. A slab's gap and edges are those of the whole thin slab at its k-points, surface states and underside included, so they aren't the material's own. Where a molecule has no bound empty level, its LUMO is a state of its box. The dipole is the whole cell's, and is positive where its positive end is on top. Bader's charges are from VASP's smooth valence density, in basins that critic2 found, and in tests lay up to 0.23 e from those of our DFT code (about 6% of Si's, and 10% of H's). ", "in_order": [{"state": "the surface before the step", "is": "a minimum", "stiff_vibrations_per_cm": [1332, 1386, 1392], "bonded_neighbours_Å": {"B8": "N28 1.44, N34 1.44, N33 1.44", "N27": "B1 1.44, B2 1.44, B7 1.44"}, "bader_charges_e": {"B8": 2.26, "N27": -2.26}, "gap_eV": {"r²SCAN+rVV10": 5.6, "HSE06-D3(BJ)": 6.08}, "band_edges_from_the_vacuum_eV": {"r²SCAN+rVV10": {"highest_filled": -6.42, "lowest_empty": -0.82}, "HSE06-D3(BJ)": {"highest_filled": -7.0, "lowest_empty": -0.92}}, "dipole_e_Å": 0.0}, {"state": "the arriving gas", "is": "a molecule of HfC₈H₂₄N₄", "lengths_Å": {"Hf51–N62": 2.03}, "bonded_neighbours_Å": {"Hf51": "N62 2.03, N80 2.03, N71 2.04, N53 2.04", "N62": "C61 1.44, C63 1.45, Hf51 2.03"}, "bader_charges_e": {"Hf51": 2.32, "N62": -1.31}, "homo_lumo_gap_eV": {"r²SCAN+rVV10": 4.39, "HSE06-D3(BJ)": 4.76}}, {"state": "the adsorbed complex", "is": "a minimum off the path, the lowest that was found with the gas whole, which may lie at another site", "energy_eV": -0.66, "lengths_Å": {"Hf51–N62": 2.03, "H60–B25": 2.72, "H87–B12": 2.74}, "bonded_neighbours_Å": {"B12": "N32 1.44, N38 1.44, N37 1.44", "B25": "N46 1.44, N50 1.44, N45 1.45", "Hf51": "N62 2.03, N53 2.04, N80 2.05, N71 2.05", "H60": "C54 1.10", "N62": "C61 1.45, C63 1.45, Hf51 2.03", "H87": "C81 1.10"}, "bader_charges_e": {"B12": 2.26, "B25": 2.26, "Hf51": 2.32, "H60": 0.0, "N62": -1.3, "H87": -0.07, "sum over the atoms from the gas": 0.02}, "gap_eV": {"r²SCAN+rVV10": 3.58, "HSE06-D3(BJ)": 4.11}, "dipole_e_Å": 0.01}, {"state": "the path's start", "is": "a minimum", "energy_eV": -0.42, "lengths_Å": {"Hf51–N27": 2.89, "N62–B8": 1.71, "Hf51–N62": 2.24}}, {"state": "the path's end", "is": "no minimum, but the point to which the atoms were dragged", "energy_eV": 0.37, "lengths_Å": {"Hf51–N27": 2.47, "N62–B8": 1.6, "Hf51–N62": 2.86}}]}, "structures": {"about": "Positions in Å of the reacting groups and the atoms that hold them, with the vacuum along +z. The slab is periodic in its plane, so two bonded atoms may be printed a cell apart. The minima and saddles are r²SCAN+rVV10's.", "the path's start": "B1 0.00 1.44 6.03; B2 -1.27 3.62 6.07; B7 1.27 3.62 6.08; B8 0.00 5.77 6.66; N27 0.00 2.89 6.20; N28 -1.27 5.04 6.24; N33 1.27 5.04 6.24; N34 0.00 7.24 6.27; Hf51 0.01 3.54 9.02; C52 1.20 4.15 11.83; N53 0.02 4.01 11.00; C54 -1.17 4.16 11.81; H55 1.22 5.13 12.34; H56 1.24 3.38 12.61; H57 2.11 4.07 11.23; H58 -1.22 3.41 12.61; H59 -2.08 4.07 11.21; H60 -1.20 5.15 12.31; C61 1.15 6.40 8.95; N62 0.01 5.68 8.36; C63 -1.20 6.28 8.96; H64 1.17 6.27 10.04; H65 2.09 6.03 8.53; H66 1.08 7.47 8.73; H67 -2.10 5.75 8.63; H68 -1.30 7.32 8.65; H69 -1.15 6.24 10.05; C70 1.86 1.01 9.17; N71 1.72 2.44 8.98; C72 3.02 3.08 9.04; H73 0.93 0.48 8.94; H74 2.15 0.75 10.21; H75 2.63 0.60 8.51; H76 2.94 4.16 8.87; H77 3.51 2.94 10.02; H78 3.70 2.68 8.28; C79 -1.68 1.27 9.80; N80 -1.75 2.54 9.10; C81 -3.12 2.96 8.92; H82 -0.66 1.06 10.14; H83 -2.32 1.28 10.70; H84 -2.01 0.43 9.17; H85 -3.18 3.91 8.37; H86 -3.70 2.22 8.34; H87 -3.63 3.09 9.89"}, "run_times": ["search for the step's paths with the learned potential PET-MAD and D3(BJ) (87 atoms): 4,819 s on 16 vCPUs (AMD EPYC).", "first guesses at the step's saddles with the learned potential PET-MAD and D3(BJ) (87 atoms): 655 s on 16 vCPUs (AMD EPYC).", "searches for saddles and their ends with a learned potential, and not DFT, 2 runs (87 atoms): 53 to 302 s each on one shared H100.", "relaxations with a learned potential, and not DFT, 2 runs (87 atoms): 24 to 87 s each on one shared H100.", "checks of the proposed structures with the learned potential PET-MAD and D3(BJ), 2 runs (87 atoms): 18 to 39 s each on 8 vCPUs (AMD EPYC).", "r²SCAN+rVV10 relaxation in VASP, with the learned potential PET-MAD choosing the steps, 9 runs (50 to 87 atoms): 198 to 2,822 s each on 32 vCPUs (AMD EPYC, Intel Xeon).", "r²SCAN+rVV10 single point in VASP, after a rough start in RPBE, 11 runs (50 to 87 atoms): 143 to 791 s each on 32 vCPUs (AMD EPYC, Intel Xeon).", "r²SCAN+rVV10 relaxation of a molecule in VASP, with the learned potential PET-MAD choosing the steps, 3 runs (37 atoms): 3,322 to 5,368 s each on 8 vCPUs (AMD EPYC).", "r²SCAN+rVV10 single point of a molecule in VASP, after a rough start in RPBE (37 atoms): 331 s on 8 vCPUs (AMD EPYC).", "r²SCAN+rVV10 search for saddles and their ends in VASP, with the learned potential PET-MAD choosing the steps (87 atoms): 4,245 s on 32 vCPUs (AMD EPYC).", "search for the lowest product with the learned potential PET-MAD and D3(BJ) (87 atoms): 784 s on 16 vCPUs (AMD EPYC).", "rev-vdW-DF2 single point in VASP, after a rough start in RPBE, 3 runs (50 to 87 atoms): 212 to 411 s each on 16 vCPUs (AMD EPYC).", "RPBE single point in VASP, after a rough start in RPBE, 3 runs (50 to 87 atoms): 99 to 432 s each on 16 vCPUs (AMD EPYC, Intel Xeon).", "HSE06-D3(BJ) single point in VASP, after a rough start in RPBE, 3 runs (50 to 87 atoms): 156 to 901 s each on 32 vCPUs (AMD EPYC).", "rev-vdW-DF2 single point of a molecule in VASP, after a rough start in RPBE (37 atoms): 6,854 s on 8 vCPUs (Intel Xeon).", "RPBE single point of a molecule in VASP, after a rough start in RPBE (37 atoms): 2,808 s on 8 vCPUs (Intel Xeon).", "HSE06-D3(BJ) single point of a molecule in VASP, after a rough start in RPBE (37 atoms): 246 s on 8 vCPUs (AMD EPYC).", "r²SCAN+rVV10 force constants by finite differences in VASP, 2 runs (50 to 87 atoms): 1,651 to 5,716 s each on 32 vCPUs (AMD EPYC).", "r²SCAN+rVV10 force constants by finite differences in VASP (37 atoms): 13,194 s on 8 vCPUs (Intel Xeon)."]}